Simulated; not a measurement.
{"formula": "Fr5AuPoO2", "space_group": "P4/mmm", "property": "electric field gradients and quadrupole couplings", "method": {"name": "r²SCAN+rVV10", "program": "dft", "known_error": "These runs use's own PAW data, which differ from the ground state's."}, "notes": ["The gradients are for atoms at rest. Vzz is the tensor's principal value of largest size. A coupling is the size of eQVzz/h, for the isotope's tabulated quadrupole moment Q (Stone, IAEA, INDC(NDS)-0833, 2021). A site's number counts its element's sites in the structure's order.", "Spin–orbit coupling is left out, which can move the gradients at and beside Au and Po. In our tests it moved some heavy elements' by next to nothing, and Bi's in Bi₂Se₃ by over half.", "We haven't compared a gradient at Fr1, Fr2 and Po with measurement, so the known error doesn't cover it.", "The remaining notes are on the crystal's structure and ground state.", "Nearly all the compounds of Fr and Po from which the hull is built are copies of like elements' compounds, so a missing competing phase is likelier than usual."], "caution": "The crystal's structure or ground state is in some doubt; see the notes after the results.", "values": {"sites": {"Fr1": {"Vzz_1e21_V_per_m2": -39.8, "asymmetry": 0.0}, "Fr2": {"Vzz_1e21_V_per_m2": -50.3, "asymmetry": 0.07}, "Au": {"Vzz_1e21_V_per_m2": -61.3, "asymmetry": 0.0, "Vzz_axis": "along c (towards a neighbouring O)", "isotope": "197Au", "quadrupole_coupling_size_MHz": 810, "highest_NQR_line_MHz": 405}, "Po": {"Vzz_1e21_V_per_m2": 2.56, "asymmetry": 0.0}, "O": {"Vzz_1e21_V_per_m2": 10.9, "asymmetry": 0.0, "isotope": "17O", "quadrupole_coupling_size_MHz": 6.78, "highest_NQR_line_MHz": 2.03}}}, "structure": {"cell": {"a": 6.083, "c": 9.88}, "sites": [["Fr", "1a", 0, 0, 0], ["Fr", "4i", 0, 0.5, 0.2759], ["Au", "1b", 0, 0, 0.5], ["Po", "1c", 0.5, 0.5, 0], ["O", "2g", 0, 0, 0.2971]], "relaxed_in": "r²SCAN+rVV10", "starting_structure": "a guess, made by putting other elements into another crystal's structure, with its cell estimated from like compounds, by learned potentials and a fit to DFT's volumes"}, "ground_state": {"method": "r²SCAN+rVV10", "program": "dft", "energy_above_hull_meV_per_atom": 0, "magnetic_order": "none"}, "notes_on_the_results": {"notes": ["By Löwdin's projections in the DFT code, Au's d orbitals hold 9.51 electrons, and dxy + dx²−y² − (dxz + dyz)/2 − dz² is +0.45, with z along the axis of Vzz. These counts move charge from anions to cations, so they compare only between sites with like neighbours, and to about 0.03 electron. A positive imbalance makes Vzz more positive, but uneven p orbitals, which aren't counted, often outweigh it.", "The gradient at Au is less sure than the known error says. Those of linear gold(I) were 11 to 38% too small, and those of square-planar gold(III) up to 1.9 mm/s off, most of all where the measured one is near zero.", "The remaining notes are on the crystal's structure and ground state.", "In our tests on compounds of Rh, Ir, Pd, Pt or Au with oxygen or a halogen, so narrow a gap in r²SCAN+rVV10 was typically 45 to 65% narrower than HSE06's, which may itself be too wide."]}, "run_times": {"this_property": ["r²SCAN+rVV10 single point with electric field gradients (9 atoms, 100 k-points): 25 s on 4 vCPUs (Intel Xeon).", "r²SCAN+rVV10 single point (9 atoms, 100 k-points): 59 s on 4 vCPUs (Intel Xeon).", "Together these used 5.6 vCPU-minutes."]}}